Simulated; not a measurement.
{"formula": "Bi3AsS6", "space_group": "P2_1/m", "property": "surface energy and band edges", "of": {"face": "(1 0 -1)", "termination": "S, with Bi at 0.47 Å beneath it as cut"}, "method": {"name": "r²SCAN+rVV10 on a slab, with HSE06 for the band edges that are marked so", "program": "dft", "known_error": "In our tests on ten faces, ionisation energies were on average 0.4 eV off in HSE06 and 0.8 in r²SCAN, and up to 1.1 and 1.7 too low (MgO), and seven faces' affinities 0.3 and 0.4 eV off on average, and up to 0.9 and 1.2; the surface energy is untested."}, "notes": ["Layers, chains or molecules can stay where the learned potential left them, with forces under the limit, so the outer atoms' moves are unsure.", "The cut breaks 3.7 Bi–S (2.77 Å) bonds per nm², for the two new faces together.", "The slab is bare and stoichiometric. A learned potential (PET-OMat) chose its cut and starting positions, from which r²SCAN+rVV10 relaxed it, with its middle held. A reconstruction may have been missed.", "The remaining notes are on the crystal's structure and ground state.", "The ground state's two gaps alone don't show whether spin–orbit coupling has inverted the bands.", "Without spin–orbit coupling, the gap in r²SCAN+rVV10 of a compound of Pb, Bi or Po can be far wider than the real one, as it is in PbTe and Bi₂Te₃."], "caution": "Some of these results are doubtful; see the notes after them.", "values": {"surface_energy_J_per_m2": 0.31, "ionisation_energy_eV": 5.69, "electron_affinity_eV": 5.01, "ionisation_energy_hse06_eV": 5.9, "electron_affinity_hse06_eV": 4.84, "gap_at_face_eV": 0.68, "tensile_surface_stress_averaged_over_directions_N_per_m": 0.0, "outer_atoms_move_out_from_slab_middle_A": {"S": -0.04}}, "structure": {"cell": {"a": 11.838, "b": 3.875, "c": 11.789, "beta": 108.04}, "sites": [["Bi", "2e", 0.0411, 0.25, 0.3344], ["Bi", "2e", 0.4315, 0.25, 0.8499], ["Bi", "2e", 0.6553, 0.25, 0.5718], ["As", "2e", 0.8092, 0.25, 0.0406], ["S", "2e", 0.0577, 0.25, 0.8986], ["S", "2e", 0.2282, 0.25, 0.2622], ["S", "2e", 0.3945, 0.25, 0.0667], ["S", "2e", 0.4352, 0.25, 0.6079], ["S", "2e", 0.7528, 0.25, 0.2061], ["S", "2e", 0.8723, 0.25, 0.5096]], "relaxed_in": "r²SCAN+rVV10", "starting_structure": "a calculated one from the Alexandria database", "slab": {"atoms": 60, "thickness_A": 28.7, "surface_cell": {"a": 3.88, "b": 13.88, "gamma": 90.0}}}, "ground_state": {"method": "r²SCAN+rVV10", "program": "dft", "energy_above_hull_meV_per_atom": 71, "magnetic_order": "none"}, "notes_on_the_results": {"notes": ["The values leave out spin–orbit coupling, which takes the crystal's gap from 0.68 to 0.60 eV, and can move both band edges. If it inverts the bands, the real face may have states that cross the gap."]}, "run_times": {"this_property": ["The learned potential PET-OMat, first guess at the structure, which DFT may not use (20 atoms): 15 s on 4 vCPUs (AMD EPYC).", "The learned potential PET-OMat, screening and relaxations of candidate slabs, 3 runs (at most 128 atoms): from 72 s (1 face) to 6.2 min (12 faces) on 16 vCPUs (Intel Xeon), summing to 8.7 min.", "r²SCAN+rVV10 relaxation in a fixed cell, 6 runs (cell with vacuum): from 24 s (20 atoms, 12 k-points, 6 steps) to 96 s (60 atoms, 12 k-points, 9 steps) on 16 vCPUs (Intel Xeon), summing to 5.9 min.", "r²SCAN+rVV10 single point, 12 runs: from 8 s (40 atoms, 5 k-points, cell with vacuum) to 93 s (60 atoms, 24 k-points, cell with vacuum) on 16 vCPUs (Intel Xeon), summing to 6.8 min.", "r²SCAN+rVV10 single point (20 atoms, 10 k-points, cell with vacuum): 29 s on 4 vCPUs (Intel Xeon).", "r²SCAN+rVV10 single point with band energies, 5 runs: from 10 s (20 atoms, 36 k-points, bands at 1 k-point) to 2.3 min (60 atoms, 16 k-points, bands at 15 k-points, cell with vacuum) on 16 vCPUs (Intel Xeon), summing to 5.4 min.", "HSE06 single point with band energies (20 atoms, 36 k-points, bands at 3 k-points): 27 s on 32 vCPUs (AMD EPYC).", "HSE06 single point, 3 runs (cell with vacuum): from 51 s (20 atoms, 10 k-points) to 2.6 min (40 atoms, 10 k-points) on 16 vCPUs (Intel Xeon), summing to 5.8 min.", "Together these used 9.0 vCPU-hours.", "These runs were for 3 cuts of its faces together."]}}